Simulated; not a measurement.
{"material": "amorphous SiO₂/largely crystalline HfO₂ with an oxide layer of 50% Ce and 50% Sc", "family": "dipole layers between amorphous silica and largely crystalline hafnia", "design": {"dopant": "Sc", "codopant": "Ce", "share": 50}, "added_cations_1e14_per_cm2": {"Ce": 3.63, "Sc": 3.63}, "method": "Learned potentials made this structure. NEP89 quenched the two films, and PET-MAD relaxed them, and then, with every mass set to 25 u, melted the middle of the stack at 5000 K, held it at 3200 K for 4.5 ps, cooled it to 1400 K in 9 ps and then to 100 K, and relaxed it. r²SCAN at 500 eV (PAW, Γ point, dipole correction) then relaxed it for up to 12 steps, towards 0.12 eV/Å. Atoms tagged 0 stayed where the potentials put them, and those tagged 2 moved as one body. The undoped stacks' and crystalline oxides' values were calculated beforehand in the DFT code, with the same PAW files. A threshold shift is the vacuum step of a blank, which is the same stack with a layer of HfO₂, less this stack's.", "check_against_measurements": "This method missed its check: for six elements, differences between mean shifts were 0.32 V off, where 0.25 was allowed and predicting no change gives 0.44. That supports a large change's direction, and not its size. The other quantities are unchecked. No measured shift was compared for Ce. Measured with Sc alone, in other stacks: −0.05 V for a whole film of its oxide, with fixed charge taken out (Adachi et al., ECS Transactions 11(4), 157, 2007).", "limits": "There is no silicon channel, gate metal or fixed charge, and the layer was put at the interface by hand. The potentials have no explicit long-range electrostatics. PET-MAD's energies favour large dipoles more than r²SCAN's do, so it probably exaggerates differences between layers. The slab's free faces can set its gap. The melt's height is fixed by an assumed volume for each oxide, which the added thickness mostly repeats.", "note": "This is one small glass. Its step scatters from glass to glass by 0.6 to 1.2 V, depending on the layer, so only the mean of many is a prediction. A state's shares are as the DFT code divides it among the atoms, and another division would give other shares.", "zero_of_the_shifts": "The blank only adds HfO₂ to HfO₂, which should shift nothing, yet its vacuum step lies 0.26 ± 0.05 V from that of the stack with no layer, for an unknown cause. So the zero of these shifts is unsure by about that much, and those from the blank were mostly more negative than the measured ones.", "threshold_shift_of_all_cells_V": {"mean": -0.417, "standard_error": 0.062, "cells": 126, "mean_from_the_stack_with_no_layer": -0.152}, "r2SCAN": {"vacuum_step_hafnia_less_silica_eV": -1.12, "slab_gap_eV": 1.159, "highest_filled_state_shares": {"O": 0.95, "Si": 0.0, "Hf": 0.05, "Ce": 0.0, "Sc": 0.0}, "lowest_empty_state_shares": {"O": 0.03, "Si": 0.0, "Hf": 0.0, "Ce": 0.97, "Sc": 0.0}, "threshold_shift_V": -0.451, "largest_force_left_eV_per_angstrom": 0.093, "dopants": {"Ce": {"effective_coordination_number": 4.43, "oxygen_bond_angstrom": 2.213, "share_of_its_oxygens_on_Si": 0.44, "share_of_its_oxygens_on_Hf": 0.44}, "Sc": {"effective_coordination_number": 5.01, "oxygen_bond_angstrom": 2.073, "share_of_its_oxygens_on_Si": 0.33, "share_of_its_oxygens_on_Hf": 0.61}}, "Si_O_Si_bridges": 42, "oxygens_on_one_Si": 12, "O_O_bonds": 0}, "structure_from_the_learned_potentials": {"cell_angstrom": [10.5, 10.5, 29.0], "elements": "O Si Si O O Si Si O O Si O O O O O O Si Si O O O O O Si O O O O O Si O O Si Si Si O O O O O Si O Si O O Si O Si O O O O O O Si Si Si O Si O Si O O O O O Si Si Si O O O O O O O Hf O O Hf Hf O Hf O Hf O O Hf O O O Hf O O Hf O Hf O O Hf O O O O Hf O O O Hf Hf O O O Hf O Hf O Hf O O O Hf O Hf O Hf O O O Hf O O Hf O O Hf O Hf O O O Hf O O Ce O O Ce O O Sc Sc O Ce O Sc O O Sc O O O O O Ce O", "tags": "0111011010010010000011001111000001011000110100110100011000110100110110001221211212112121121222211112112222122112222121112112211212111221221121221111111111111111111111", "positions_angstrom": [[3.617, 1.126, 7.363], [10.016, 6.959, 16.215], [0.203, 1.482, 11.593], [10.154, 2.987, 11.779], [2.63, 7.328, 5.536], [7.152, 5.382, 11.227], [3.202, 1.374, 11.468], [6.095, 4.151, 5.773], [4.553, 8.012, 11.228], [1.507, 3.139, 6.159], [9.418, 0.23, 5.99], [2.25, 8.385, 10.055], [2.141, 4.634, 5.92], [0.182, 6.115, 5.982], [5.935, 2.66, 10.098], [10.441, 2.784, 5.826], [6.279, 2.517, 5.963], [1.749, 6.162, 6.312], [7.219, 9.412, 6.842], [8.988, 1.961, 7.913], [4.07, 2.312, 12.466], [9.873, 0.384, 12.447], [2.459, 2.173, 5.262], [8.832, 9.543, 6.942], [6.511, 5.069, 12.649], [5.959, 6.019, 10.328], [8.142, 1.242, 10.155], [6.196, 1.478, 14.648], [9.32, 8.074, 6.546], [2.61, 7.685, 8.632], [4.846, 8.746, 6.303], [6.202, 2.205, 7.562], [6.778, 5.261, 6.764], [9.186, 4.397, 14.573], [9.443, 6.507, 6.918], [9.611, 5.158, 13.169], [7.225, 2.076, 12.368], [1.699, 2.822, 7.754], [9.465, 6.393, 8.549], [7.808, 2.2, 5.512], [0.198, 4.502, 12.113], [10.207, 8.001, 10.771], [3.26, 8.761, 6.079], [0.155, 5.393, 10.746], [5.09, 1.649, 5.247], [9.194, 1.832, 6.288], [2.958, 1.754, 9.914], [3.094, 8.751, 11.429], [9.324, 9.931, 8.441], [8.29, 6.523, 11.042], [3.969, 6.852, 8.945], [2.619, 8.9, 7.557], [6.53, 4.688, 8.263], [2.186, 8.412, 12.75], [7.382, 2.489, 10.837], [3.077, 2.262, 8.39], [6.088, 8.315, 7.209], [6.265, 6.781, 6.719], [9.678, 6.576, 10.181], [3.549, 10.309, 11.493], [3.602, 1.123, 5.732], [1.724, 1.54, 12.21], [8.343, 5.433, 6.419], [1.749, 6.509, 7.92], [7.766, 3.633, 14.582], [0.837, 6.805, 17.135], [5.746, 3.326, 8.64], [9.321, 0.916, 9.115], [5.186, 7.333, 9.884], [5.972, 8.356, 8.842], [3.092, 10.142, 5.229], [4.138, 3.494, 8.49], [3.968, 0.615, 17.825], [0.201, 7.849, 21.747], [0.25, 9.601, 23.702], [1.436, 9.798, 20.019], [1.616, 9.599, 22.227], [0.061, 7.733, 14.869], [6.625, 0.961, 18.139], [6.864, 2.592, 22.246], [2.406, 6.079, 18.257], [5.453, 0.847, 21.757], [5.262, 0.892, 19.687], [4.786, 8.541, 14.918], [9.456, 4.343, 23.338], [4.037, 2.525, 19.59], [8.308, 9.596, 23.767], [0.128, 4.129, 19.569], [9.36, 10.154, 18.765], [7.976, 4.342, 21.959], [3.326, 7.861, 18.324], [6.864, 6.093, 22.245], [3.051, 9.597, 23.762], [8.31, 6.096, 23.767], [1.615, 2.598, 22.225], [6.682, 9.638, 20.042], [5.04, 7.83, 19.701], [6.341, 7.931, 18.106], [7.107, 9.931, 16.18], [6.868, 9.594, 22.241], [8.855, 2.239, 16.902], [3.65, 4.465, 18.027], [5.494, 2.592, 23.718], [5.449, 4.342, 21.759], [1.614, 6.099, 22.227], [2.73, 7.849, 21.943], [1.3, 5.788, 19.897], [7.979, 7.844, 21.954], [9.454, 7.845, 23.337], [5.078, 4.302, 19.709], [6.616, 6.14, 19.978], [5.45, 7.838, 21.759], [8.309, 2.592, 23.771], [9.456, 0.846, 23.336], [5.495, 6.091, 23.718], [4.843, 4.745, 16.271], [0.199, 4.348, 21.746], [2.594, 9.734, 18.383], [6.287, 4.37, 18.031], [9.345, 2.461, 19.693], [0.252, 2.598, 23.703], [2.917, 2.527, 17.727], [4.738, 2.71, 16.674], [4.198, 4.346, 23.34], [5.494, 9.595, 23.708], [7.438, 6.094, 18.053], [4.039, 6.064, 19.852], [2.733, 0.847, 21.941], [6.531, 2.66, 20.139], [4.198, 7.845, 23.34], [10.321, 3.245, 14.752], [8.714, 7.611, 17.05], [0.136, 0.87, 19.68], [2.729, 4.351, 21.943], [0.25, 6.096, 23.704], [7.631, 9.614, 18.174], [0.204, 0.852, 21.745], [4.199, 0.845, 23.338], [1.311, 1.025, 17.935], [1.372, 2.565, 20.154], [7.981, 0.845, 21.951], [0.223, 2.016, 16.291], [3.052, 2.598, 23.754], [3.052, 6.099, 23.759], [10.055, 8.637, 12.788], [2.259, 9.398, 16.352], [8.889, 4.852, 18.661], [2.586, 7.904, 15.121], [4.127, 9.672, 19.859], [10.074, 0.482, 15.217], [5.493, 0.886, 16.364], [7.852, 2.873, 18.468], [9.305, 5.547, 15.74], [8.27, 1.022, 14.342], [6.414, 6.046, 16.164], [2.697, 3.157, 13.826], [2.247, 2.406, 15.73], [1.111, 3.755, 17.817], [6.004, 3.304, 13.458], [4.386, 4.14, 14.438], [7.906, 4.03, 10.65], [3.334, 6.109, 16.177], [1.657, 4.437, 12.781], [8.145, 9.021, 13.679], [6.7, 8.02, 15.101], [0.175, 1.095, 10.0]]}, "structure_after_r2SCAN": {"cell_angstrom": [10.5, 10.5, 29.0], "elements": "O Si Si O O Si Si O O Si O O O O O O Si Si O O O O O Si O O O O O Si O O Si Si Si O O O O O Si O Si O O Si O Si O O O O O O Si Si Si O Si O Si O O O O O Si Si Si O O O O O O O Hf O O Hf Hf O Hf O Hf O O Hf O O O Hf O O Hf O Hf O O Hf O O O O Hf O O O Hf Hf O O O Hf O Hf O Hf O O O Hf O Hf O Hf O O O Hf O O Hf O O Hf O Hf O O O Hf O O Ce O O Ce O O Sc Sc O Ce O Sc O O Sc O O O O O Ce O", "tags": "0111011010010010000011001111000001011000110100110100011000110100110110001221211212112121121222211112112222122112222121112112211212111221221121221111111111111111111111", "positions_angstrom": [[3.617, 1.126, 7.363], [9.941, 6.795, 16.024], [0.212, 1.49, 11.491], [10.191, 2.997, 11.588], [2.63, 7.328, 5.536], [7.173, 5.395, 11.2], [3.201, 1.307, 11.416], [6.095, 4.151, 5.773], [4.551, 7.967, 11.233], [1.507, 3.139, 6.159], [9.418, 0.23, 5.99], [2.238, 8.373, 10.05], [2.141, 4.634, 5.92], [0.182, 6.115, 5.982], [5.965, 2.674, 10.102], [10.441, 2.784, 5.826], [6.279, 2.517, 5.963], [1.749, 6.162, 6.312], [7.219, 9.412, 6.842], [8.988, 1.961, 7.913], [4.083, 2.261, 12.361], [9.831, 0.414, 12.307], [2.459, 2.173, 5.262], [8.832, 9.543, 6.942], [6.521, 5.076, 12.618], [5.971, 6.012, 10.303], [8.175, 1.246, 10.131], [6.067, 1.361, 14.446], [9.32, 8.074, 6.546], [2.61, 7.685, 8.632], [4.846, 8.746, 6.303], [6.202, 2.205, 7.562], [6.778, 5.261, 6.764], [9.026, 4.215, 14.468], [9.443, 6.507, 6.918], [9.44, 4.993, 13.081], [7.308, 2.099, 12.322], [1.699, 2.822, 7.754], [9.465, 6.393, 8.549], [7.808, 2.2, 5.512], [0.135, 4.494, 12.07], [10.19, 8.063, 10.744], [3.26, 8.761, 6.079], [0.158, 5.467, 10.766], [5.09, 1.649, 5.247], [9.194, 1.832, 6.288], [2.964, 1.683, 9.878], [3.088, 8.697, 11.413], [9.324, 9.931, 8.441], [8.289, 6.561, 11.028], [3.969, 6.852, 8.945], [2.619, 8.9, 7.557], [6.53, 4.688, 8.263], [2.155, 8.332, 12.702], [7.438, 2.511, 10.789], [3.077, 2.262, 8.39], [6.088, 8.315, 7.209], [6.265, 6.781, 6.719], [9.676, 6.625, 10.169], [3.538, 10.25, 11.512], [3.602, 1.123, 5.732], [1.72, 1.514, 12.156], [8.343, 5.433, 6.419], [1.749, 6.509, 7.92], [7.559, 3.552, 14.6], [0.786, 6.675, 16.908], [5.746, 3.326, 8.64], [9.344, 0.91, 9.087], [5.193, 7.322, 9.869], [5.972, 8.356, 8.842], [3.092, 10.142, 5.229], [4.138, 3.494, 8.49], [3.83, 0.414, 17.591], [0.101, 7.617, 21.447], [0.15, 9.368, 23.402], [1.309, 9.551, 19.734], [1.516, 9.367, 21.927], [-0.049, 7.543, 14.657], [6.486, 0.74, 17.822], [6.765, 2.36, 21.945], [2.348, 5.877, 18.035], [5.354, 0.615, 21.457], [5.156, 0.67, 19.401], [4.66, 8.401, 14.752], [9.356, 4.111, 23.037], [3.958, 2.321, 19.337], [8.209, 9.364, 23.467], [0.02, 3.904, 19.273], [9.236, 9.93, 18.49], [7.876, 4.11, 21.658], [3.275, 7.665, 17.981], [6.765, 5.861, 21.945], [2.952, 9.365, 23.461], [8.21, 5.864, 23.467], [1.516, 2.366, 21.924], [6.57, 9.422, 19.739], [4.961, 7.638, 19.412], [6.263, 7.713, 17.83], [6.958, 9.723, 15.875], [6.768, 9.362, 21.941], [8.726, 1.812, 16.544], [3.568, 4.251, 17.806], [5.395, 2.36, 23.418], [5.349, 4.11, 21.459], [1.515, 5.867, 21.927], [2.631, 7.617, 21.643], [1.199, 5.56, 19.62], [7.879, 7.612, 21.654], [9.355, 7.613, 23.037], [5.018, 4.096, 19.427], [6.531, 5.893, 19.678], [5.35, 7.606, 21.458], [8.209, 2.36, 23.47], [9.357, 0.614, 23.036], [5.396, 5.858, 23.418], [4.783, 4.543, 16.076], [0.099, 4.115, 21.445], [2.481, 9.506, 18.135], [6.22, 4.148, 17.721], [9.247, 2.227, 19.342], [0.152, 2.366, 23.402], [2.794, 2.335, 17.544], [4.592, 2.495, 16.43], [4.098, 4.114, 23.039], [5.394, 9.362, 23.408], [7.374, 5.881, 17.768], [3.954, 5.874, 19.569], [2.633, 0.614, 21.641], [6.458, 2.438, 19.818], [4.098, 7.613, 23.039], [10.064, 2.958, 14.548], [8.638, 7.461, 16.823], [0.015, 0.632, 19.403], [2.629, 4.119, 21.643], [0.151, 5.864, 23.403], [7.519, 9.397, 17.878], [0.104, 0.62, 21.445], [4.099, 0.613, 23.038], [1.19, 0.794, 17.668], [1.286, 2.329, 19.828], [7.882, 0.613, 21.65], [0.184, 1.679, 16.006], [2.952, 2.365, 23.454], [2.952, 5.867, 23.458], [10.052, 8.751, 12.75], [2.114, 9.246, 16.098], [8.796, 4.603, 18.36], [2.502, 7.676, 14.982], [4.012, 9.45, 19.593], [10.066, 0.178, 14.899], [5.283, 0.652, 16.092], [7.75, 2.61, 18.132], [9.248, 5.349, 15.637], [8.141, 0.954, 14.289], [6.313, 5.912, 15.901], [2.639, 3.07, 13.691], [2.136, 2.197, 15.477], [1.009, 3.545, 17.53], [5.931, 3.238, 13.299], [4.32, 4.046, 14.242], [7.937, 4.059, 10.606], [3.245, 5.869, 15.961], [1.551, 4.448, 12.827], [8.067, 8.937, 13.497], [6.591, 7.842, 14.776], [0.234, 1.069, 9.916]]}, "run_times": ["melt and quench of 2 cells with the learned potential PET-MAD, 64 runs (166 atoms): 2,159 to 4,455 s each on 4 vCPUs (AMD EPYC, Intel Xeon).", "r²SCAN relaxation, 127 runs (166 atoms): 387 to 5,953 s each on 16 vCPUs (AMD EPYC, Intel Xeon).", "HSE06 single point, 4 runs (166 atoms): 468 to 1,099 s each on 16 vCPUs (AMD EPYC, Intel Xeon)."]}